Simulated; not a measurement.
{"formula": "AgPb2PaS5", "space_group": "Cmc2_1", "property": "refractive index and optical absorption", "method": {"name": "r²SCAN with spin–orbit coupling, by independent particles, with the shift that would give HSE06's gap without the coupling, and without excitons, local fields or phonons", "program": "dft", "known_error": "In our tests it missed 15 measured gaps of compounds of Tl, Pb or Bi by 0.4 eV on average, mostly too low, and eight refractive indices were 4% too high."}, "notes": ["Each transition is smeared by 0.1 eV, which limits how well an onset is placed.", "r²SCAN misplaces the f levels of Pa, so the transitions from or to them are unreliable.", "The remaining notes are on the crystal's structure and ground state.", "Few compounds of Pa have been made, so a missing competing phase is likelier than usual.", "r²SCAN+rVV10 puts Cu's and Ag's filled d levels too high, so such a compound's gap is typically 0.6 to 1.1 eV too narrow, and can close.", "With spin–orbit coupling a gap in r²SCAN+rVV10 is usually too narrow, so it needn't be nearer the real one than the gap without."], "caution": "Some of these results are doubtful; see the notes after them.", "structure": {"cell": {"a": 4.052, "b": 17.284, "c": 12.741}, "sites": [["Ag", "4a", 0, 0.0658, 0], ["Pb", "4a", 0, 0.393, 0.151], ["Pb", "4a", 0, 0.4067, 0.794], ["Pa", "4a", 0, 0.2845, 0.4253], ["S", "4a", 0, 0.0007, 0.1718], ["S", "4a", 0, 0.1325, 0.4452], ["S", "4a", 0, 0.2098, 0.0601], ["S", "4a", 0, 0.2305, 0.7879], ["S", "4a", 0, 0.4325, 0.3821]], "relaxed_in": "r²SCAN+rVV10", "starting_structure": "a calculated one from the Alexandria database"}, "values": {"refractive_index_at_long_wavelengths": 2.87, "electronic_permittivity": 8.25, "refractive_index_at_589_nm": 3.3, "refractive_index_at_589_nm_by_polarisation": {"along a": 3.43, "along b": 3.38, "along c": 3.08}, "birefringence_at_long_wavelengths": 0.243, "birefringence_at_589_nm": 0.352, "abbe_number": null, "onset_of_direct_absorption_at_1_per_μm_eV": 2.15, "onset_above_band_gap_eV": 0.39, "onset_of_direct_absorption_at_10_per_μm_eV": 2.7, "direct_absorption_at_589_nm_per_μm": 0.57, "efficiency_of_an_ideal_solar_cell_0.5_μm_thick_by_direct_absorption_percent": 15.2}, "ground_state": {"method": "r²SCAN+rVV10", "program": "dft", "energy_above_hull_meV_per_atom": 4, "magnetic_order": "none"}, "notes_on_the_results": {"notes": ["Every transition is moved up by 0.88 eV, which without the coupling would make the least direct gap 2.27 eV, as in HSE06. The coupling narrows r²SCAN's least direct gap by 0.18 eV, to 1.21 eV, which the shift makes 2.09 eV. It narrows r²SCAN's band gap by 0.21 eV, and the same change turns the 1.98 eV in HSE06 into 1.77 eV.", "The absorption at 589 nm is rough: near that height above the edge, a sum on this k-mesh without the coupling is up to 50% off the converged absorption. The absorption that is given below without the coupling is the converged one.", "The polarisations' onsets lie close together: their spread, from where one reaches 1 per μm to where all do, is 0.08 eV.", "Up to 9 eV, the mean ε₂, smoothed by 0.1 eV, has a peak of 12 at 5.1 eV.", "Light of 589 nm lies above the direct gap, so the index there is the real part of a complex one, which we haven't tested and which can change fast with the wavelength. The mean index rises by 0.4076 from 656 to 486 nm, for an Abbe number of 5.6, which doesn't count, since the crystal absorbs at or near those wavelengths.", "Sunlight (AM1.5G) offers 20.6 mA/cm² above the band gap of 1.77 eV, of which a film 500 nm thick on a mirror, with no reflection at its front, absorbs 11.4 by direct transitions. With only the radiative loss of a perfect absorber with that gap, a film's efficiency would be 15.2%. With so indirect a gap a real film also absorbs with a phonon's help, as silicon does, and could be far more efficient.", "Without the coupling, by the same functional and shift, absorption would reach 1 per μm at 2.34 eV, which is 0.36 eV above its band gap of 1.98 eV; the spread between polarisations would be 0.19 eV; the index at 589 nm would be 3.15; a film's efficiency would be 13.0%."]}, "run_times": {"this_property": ["r²SCAN single point (18 atoms, 24 k-points): 42 s on 4 vCPUs (Intel Xeon).", "r²SCAN single point (18 atoms, 120 k-points): 10 s on 16 vCPUs (AMD EPYC).", "r²SCAN single point with band energies, 2 runs (18 atoms, 24 k-points): 8 s (bands at 28 k-points) and 53 s (bands at 49 k-points) on 16 vCPUs.", "r²SCAN single point with band energies (18 atoms, 24 k-points, bands at 17 k-points): 62 s on 4 vCPUs (Intel Xeon).", "HSE06 single point with band energies (18 atoms, 60 k-points, bands at 4 k-points): 8.4 min on 32 vCPUs (Intel Xeon).", "r²SCAN+SOC single point with band energies (18 atoms, 24 k-points, with a search for the band edges over many further k-points): 32 s on 16 vCPUs (Intel Xeon).", "r²SCAN+SOC single point with independent-particle optics (18 atoms, 60 k-points, 1,620-point k-mesh for the optics, 212 empty bands): 87 min on 32 vCPUs (Intel Xeon).", "r²SCAN single point with independent-particle optics (18 atoms, 60 k-points, 1,620-point k-mesh for the optics, 196 bands): 2.6 min on 16 vCPUs (AMD EPYC).", "r²SCAN single point with independent-particle optics (18 atoms, 81 k-points, 196 bands, k·p interpolation between the k-points): 3.2 min on 4 vCPUs (Intel Xeon).", "Together these used 53 vCPU-hours."]}}